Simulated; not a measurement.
{"formula": "Sc2CoCuC", "space_group": "P4/mmm", "property": "optical response and colour of a metal", "method": {"name": "r²SCAN", "program": "dft", "known_error": "In our tests on 21 metals, its reflectance near 633 nm missed the measured one by 4 percentage points in the median, but by 19 to 28 in copper, TiN and AuAl₂, and in an earlier test by 38 in VN."}, "notes": ["The spectrum is that of independent particles, without local fields or spin–orbit coupling. The free electrons' damping isn't calculated, but taken as 0.1 eV. The transitions between bands are smeared by 0.1 eV, and their lifetimes, which would smooth peaks and dips, are left out.", "A reflectance is a flat surface's at normal incidence, and the colour is that of its mirror reflection in daylight. They and ε are means over polarisations. The film is free-standing and has that mean ε, and the sunlight is AM1.5G. The sphere is far smaller than the wavelength, and a value for a range is a mean over photon energy. The dip is the lowest clear local minimum from 390 to 750 nm, and its place is only rough.", "r²SCAN puts the filled d bands of Cu too high, so any transitions from them begin too low, in a true metal by some tenths of an eV. These are the figures of the magnetic order that is given, and can change much with that order. The plasma energy and colour can be far off if the moments are false.", "The lowest plasmon is taken as the first energy at which ε₁ rises through zero with an ε₂ under 2, or under 5 if that zero is sharp. The strongest peak of energy loss can lie far higher. Over 8 eV ε₁ often grazes zero, so the plasmon can be many eV wide, and another zero could have counted. Its energy hasn't been tested against measurement.", "The remaining notes are on the crystal's structure and ground state.", "r²SCAN puts the magnetic metals Cr, Fe and Co too low in energy beside many of their compounds, so one that has been made can seem unstable, most of all where that element is among its competing phases."], "caution": "The crystal's structure or ground state is in some doubt; see the notes after the results.", "structure": {"cell": {"a": 4.539, "c": 3.552}, "sites": [["Sc", "2e", 0, 0.5, 0.5], ["Co", "1a", 0, 0, 0], ["Cu", "1c", 0.5, 0.5, 0], ["C", "1b", 0, 0, 0.5]], "relaxed_in": "r²SCAN", "starting_structure": "a calculated one from the Open Quantum Materials Database"}, "values": {"unscreened_plasma_energy_of_free_electrons_eV": 2.99, "polarisation_of_plasmon_and_onset": "none, as they are those of the mean ε", "lowest_plasmon_eV": 14.45, "interband_onset_eV": null, "reflectance_percent": {"450 nm": 44, "550 nm": 45, "633 nm": 42, "650 nm": 42}, "permittivity_at_633_nm": {"ε1": 4.3, "ε2": 14}, "dip_in_reflectance": {"wavelength_nm": 670, "reflectance_percent": 41}, "interband_ε2": {"0.5 eV": 69, "0.75 eV": 29, "1 eV": 25, "1.25 eV": 20, "1.5 eV": 14, "2 eV": 14, "3 eV": 9.4, "5 eV": 7.9}, "colour_CIELAB": {"L*": 73, "a*": -3, "b*": 1, "C*": 3}, "sunlight_absorbed_by_an_opaque_piece_percent": 49, "daylight_through_a_10_nm_film_percent": 31, "width_of_hyperbolic_range_eV": 0.0, "absorption_of_a_small_sphere_in_water_um2_per_um3": {"400 to 700 nm": 17, "700 to 1350 nm": 8.1}, "mean_interband_ε2_from_800_to_2500_nm": 27}, "ground_state": {"method": "r²SCAN", "program": "dft", "energy_above_hull_meV_per_atom": 55, "magnetic_order": "antiferromagnetic"}, "notes_on_the_results": {"notes": ["The mean ε₁ first rises through zero at 1.63 eV, but with an ε₂ of 13 that is too damped to count as a plasmon. The lowest zero that is sharp, or has little loss, is the plasmon at 14.45 eV.", "The mean ε₂ of the transitions between bands is already over 1 at 0.3 eV, the lowest energy that is looked at, so no onset is given. A clear window, in which it stays under 1 just above the plasmon, is looked for only where the plasmon lies under 5 eV.", "At 633 nm, by axis, ε is 4.9 + 11i across c and 3.3 + 19i along c. Depending on the polarisation, it reflects 39% across c and 50% along c, a contrast of 12 points by the unrounded values.", "The absorption of a small sphere of it in water has no strong, clear peak between 0.5 and 5 eV, but rises to 58 μm² per μm³ by 5 eV. The sphere's plasmon needs ε₁ near −3.5 and a small ε₂.", "From 2.09 eV to 3.83 eV, ε₁ is negative for one polarisation and positive for another, and that is the widest of several such stretches. But to count as hyperbolic it has to be larger in size than ε₂ in both, and no such range is 0.05 eV wide. Within that stretch it comes nearest at 2.96 eV, where ε is 3.0 + 9.0i across c and −3.6 + 11i along c.", "The remaining notes are on the crystal's structure and ground state.", "DFT often gives a metal weak moments that the real one lacks, so this one's may not be real."]}, "run_times": {"this_property": ["r²SCAN single point with independent-particle optics (10 atoms, 648 k-points, 324-point k-mesh for the optics, 140 bands, k·p interpolation between the k-points, spin-polarised): 54 s on 16 vCPUs (AMD EPYC)."]}}